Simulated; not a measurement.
{"material": "amorphous SiO₂/largely crystalline HfO₂ with an oxide layer of 75% Ta and 25% Lu", "family": "dipole layers between amorphous silica and largely crystalline hafnia", "design": {"dopant": "Lu", "codopant": "Ta", "share": 75}, "added_cations_1e14_per_cm2": {"Lu": 1.81, "Ta": 5.44}, "method": "Learned potentials made this structure. NEP89 quenched the two films, and PET-MAD relaxed them, and then, with every mass set to 25 u, melted the middle of the stack at 5000 K, held it at 3200 K for 4.5 ps, cooled it to 1400 K in 9 ps and then to 100 K, and relaxed it. r²SCAN at 500 eV (PAW, Γ point, dipole correction) then relaxed it for up to 12 steps, towards 0.12 eV/Å. Atoms tagged 0 stayed where the potentials put them, and those tagged 2 moved as one body. The undoped stacks' and crystalline oxides' values were calculated beforehand in the DFT code, with the same PAW files. A threshold shift is the vacuum step of a blank, which is the same stack with a layer of HfO₂, less this stack's.", "check_against_measurements": "This method missed its check: for six elements, differences between mean shifts were 0.32 V off, where 0.25 was allowed and predicting no change gives 0.44. That supports a large change's direction, and not its size. The other quantities are unchecked. No measured shift was compared for Lu.", "limits": "There is no silicon channel, gate metal or fixed charge, and the layer was put at the interface by hand. The potentials have no explicit long-range electrostatics. PET-MAD's energies favour large dipoles more than r²SCAN's do, so it probably exaggerates differences between layers. The slab's free faces can set its gap. The melt's height is fixed by an assumed volume for each oxide, which the added thickness mostly repeats.", "note": "This is one small glass. Its step scatters from glass to glass by 0.6 to 1.2 V, depending on the layer, so only the mean of many is a prediction. A state's shares are as the DFT code divides it among the atoms, and another division would give other shares.", "zero_of_the_shifts": "The blank only adds HfO₂ to HfO₂, which should shift nothing, yet its vacuum step lies 0.26 ± 0.05 V from that of the stack with no layer, for an unknown cause. So the zero of these shifts is unsure by about that much, and those from the blank were mostly more negative than the measured ones.", "threshold_shift_of_all_cells_V": {"mean": 0.035, "standard_error": 0.078, "cells": 127, "mean_from_the_stack_with_no_layer": 0.296}, "r2SCAN": {"vacuum_step_hafnia_less_silica_eV": -1.858, "slab_gap_eV": 3.676, "highest_filled_state_shares": {"Si": 0.0, "O": 0.94, "Hf": 0.06, "Ta": 0.0, "Lu": 0.0}, "lowest_empty_state_shares": {"Si": 0.0, "O": 0.45, "Hf": 0.54, "Ta": 0.01, "Lu": 0.0}, "threshold_shift_V": 0.698, "largest_force_left_eV_per_angstrom": 0.124, "dopants": {"Lu": {"effective_coordination_number": 5.4, "oxygen_bond_angstrom": 2.224, "share_of_its_oxygens_on_Si": 0.2, "share_of_its_oxygens_on_Hf": 0.6}, "Ta": {"effective_coordination_number": 4.86, "oxygen_bond_angstrom": 1.927, "share_of_its_oxygens_on_Si": 0.24, "share_of_its_oxygens_on_Hf": 0.52}}, "Si_O_Si_bridges": 44, "oxygens_on_one_Si": 8, "O_O_bonds": 0}, "structure_from_the_learned_potentials": {"cell_angstrom": [10.5, 10.5, 30.0], "elements": "Si Si O O Si O Si O Si Si O O O O O O Si O O Si O O Si O O O O O Si O O O O Si O O Si Si O O Si O Si Si O O Si Si O O O O O O Si O O O O O O O Si O O Si O Si Si O O Si O O O O O O Hf O Hf O O O Hf O O O O O O O Hf O O Hf O O O Hf O Hf Hf Hf Hf O Hf O Hf Hf O Hf O O O O O Hf O O Hf Hf O O Hf Hf O O O O O O O O O Hf Hf O O O Hf O Hf Hf O Ta Ta O O O O O O Lu O Ta O Lu O O O Ta O O Ta O Ta O O O", "tags": "01010000111000011101111001001111111001100001110001010110001110011110111022211112211121111122122211112122122121122121211221212111121112221121111211111111111111111111111111", "positions_angstrom": [[4.026, 0.804, 6.23], [7.87, 4.078, 11.938], [7.85, 9.579, 5.383], [7.758, 6.947, 9.847], [6.425, 9.243, 6.141], [7.815, 1.216, 8.597], [9.622, 6.257, 6.059], [5.628, 2.714, 8.877], [4.179, 7.742, 11.0], [2.616, 2.604, 10.62], [0.772, 5.777, 11.728], [0.784, 2.546, 5.539], [5.471, 4.987, 5.59], [0.204, 5.222, 5.358], [9.85, 6.064, 7.677], [5.125, 7.55, 9.658], [6.949, 2.158, 9.713], [2.121, 10.092, 9.838], [6.724, 6.075, 7.651], [6.336, 6.504, 9.197], [10.305, 4.415, 9.769], [3.649, 3.806, 10.323], [0.235, 4.288, 11.341], [9.876, 7.841, 5.712], [8.093, 5.905, 5.549], [4.224, 9.333, 11.373], [2.8, 4.302, 5.478], [1.184, 4.244, 7.551], [4.159, 6.113, 13.553], [6.517, 1.269, 11.029], [1.496, 6.321, 9.19], [2.097, 2.09, 9.182], [7.707, 0.888, 13.48], [4.752, 4.037, 9.164], [5.733, 5.139, 9.797], [3.598, 0.368, 7.763], [8.024, 10.09, 8.507], [1.14, 6.945, 10.649], [4.644, 6.587, 12.062], [4.524, 2.376, 6.073], [1.084, 0.961, 5.842], [5.212, 10.276, 5.757], [9.383, 9.387, 5.953], [8.681, 8.062, 10.602], [9.46, 3.82, 12.204], [3.315, 1.346, 11.343], [1.238, 4.073, 5.939], [2.177, 0.593, 8.552], [4.113, 4.438, 7.73], [9.239, 7.06, 14.362], [6.049, 7.687, 5.742], [2.746, 0.071, 15.998], [2.629, 0.649, 5.361], [8.29, 9.494, 9.968], [6.45, 1.578, 12.647], [6.734, 9.429, 7.743], [9.28, 9.691, 7.558], [1.032, 0.646, 7.429], [7.696, 3.473, 10.39], [1.403, 3.188, 11.519], [2.542, 7.612, 11.005], [10.432, 10.447, 5.26], [4.257, 4.004, 6.173], [8.289, 8.103, 12.156], [3.839, 7.553, 14.279], [2.877, 10.272, 11.326], [10.292, 7.841, 10.476], [0.467, 5.274, 8.571], [7.955, 7.04, 13.325], [5.277, 5.56, 14.605], [1.905, 10.028, 12.603], [6.55, 6.152, 6.056], [5.477, 9.804, 23.928], [7.942, 8.384, 22.585], [2.927, 9.927, 24.041], [1.573, 1.281, 18.433], [6.578, 2.966, 20.212], [0.213, 1.175, 22.037], [1.386, 0.089, 14.432], [10.45, 9.955, 24.084], [9.778, 1.38, 23.731], [6.625, 2.283, 15.759], [0.126, 8.214, 21.964], [3.019, 4.953, 13.562], [9.545, 4.718, 23.598], [4.046, 6.788, 19.515], [9.029, 3.04, 16.018], [8.975, 5.826, 16.625], [7.084, 4.577, 18.307], [0.23, 4.831, 21.962], [3.038, 6.585, 23.969], [7.966, 4.532, 22.414], [5.31, 1.308, 19.814], [0.542, 3.044, 23.878], [8.411, 6.41, 24.059], [6.698, 9.989, 22.358], [6.808, 1.245, 18.421], [3.993, 3.217, 15.649], [5.352, 5.046, 21.913], [2.812, 3.06, 18.524], [5.506, 1.328, 22.122], [5.428, 8.265, 19.833], [4.181, 8.267, 23.479], [1.871, 3.04, 22.352], [8.04, 10.125, 18.285], [2.694, 8.294, 22.065], [1.583, 9.99, 22.435], [9.353, 1.269, 18.288], [4.233, 1.08, 23.732], [0.108, 1.211, 19.894], [1.357, 6.646, 20.281], [9.604, 8.059, 23.636], [0.351, 6.47, 23.94], [6.539, 10.128, 20.376], [2.772, 4.832, 22.124], [1.4, 2.999, 20.264], [5.759, 1.771, 24.74], [5.472, 4.617, 19.837], [1.315, 9.982, 20.364], [8.629, 2.99, 24.44], [6.907, 6.359, 22.541], [0.24, 4.827, 19.908], [8.017, 0.9, 23.01], [0.958, 6.338, 16.655], [4.301, 4.968, 23.633], [7.817, 6.547, 18.24], [9.324, 9.836, 19.874], [4.429, 4.39, 18.077], [5.448, 8.236, 21.836], [3.458, 3.044, 23.802], [3.747, 7.096, 16.849], [9.431, 6.478, 19.609], [6.328, 6.56, 16.781], [5.53, 6.796, 23.916], [2.711, 1.176, 22.21], [1.665, 6.494, 22.371], [8.156, 2.857, 18.834], [5.29, 9.452, 16.013], [5.99, 4.323, 24.42], [4.194, 9.81, 19.366], [2.769, 10.308, 17.974], [1.718, 8.409, 18.315], [0.128, 8.284, 19.755], [6.819, 2.837, 23.5], [1.933, 4.943, 18.677], [2.646, 6.691, 18.221], [2.339, 3.617, 14.772], [4.11, 1.453, 18.009], [1.581, 3.471, 16.655], [6.747, 7.685, 14.2], [9.326, 2.815, 20.408], [0.621, 8.906, 15.34], [8.084, 10.36, 16.269], [5.752, 4.33, 16.284], [10.153, 0.98, 14.722], [10.135, 7.519, 16.002], [9.889, 4.033, 18.284], [4.795, 1.091, 15.48], [6.838, 3.185, 12.808], [5.141, 1.168, 13.443], [6.664, 6.424, 20.172], [5.333, 7.683, 15.52], [2.18, 1.963, 14.064], [0.531, 4.432, 14.616], [10.284, 4.364, 16.343], [9.385, 8.262, 17.644], [8.336, 1.343, 15.196], [7.677, 5.612, 12.53], [4.059, 2.965, 20.166], [6.921, 8.407, 18.49]]}, "structure_after_r2SCAN": {"cell_angstrom": [10.5, 10.5, 30.0], "elements": "Si Si O O Si O Si O Si Si O O O O O O Si O O Si O O Si O O O O O Si O O O O Si O O Si Si O O Si O Si Si O O Si Si O O O O O O Si O O O O O O O Si O O Si O Si Si O O Si O O O O O O Hf O Hf O O O Hf O O O O O O O Hf O O Hf O O O Hf O Hf Hf Hf Hf O Hf O Hf Hf O Hf O O O O O Hf O O Hf Hf O O Hf Hf O O O O O O O O O Hf Hf O O O Hf O Hf Hf O Ta Ta O O O O O O Lu O Ta O Lu O O O Ta O O Ta O Ta O O O", "tags": "01010000111000011101111001001111111001100001110001010110001110011110111022211112211121111122122211112122122121122121211221212111121112221121111211111111111111111111111111", "positions_angstrom": [[4.026, 0.804, 6.23], [7.924, 4.006, 11.927], [7.85, 9.579, 5.383], [7.797, 6.928, 9.841], [6.425, 9.243, 6.141], [7.815, 1.216, 8.597], [9.622, 6.257, 6.059], [5.628, 2.714, 8.877], [4.254, 7.705, 10.907], [2.652, 2.581, 10.605], [0.826, 5.761, 11.731], [0.784, 2.546, 5.539], [5.471, 4.987, 5.59], [0.204, 5.222, 5.358], [9.85, 6.064, 7.677], [5.159, 7.53, 9.549], [6.958, 2.156, 9.675], [2.155, 10.034, 9.777], [6.724, 6.075, 7.651], [6.379, 6.483, 9.182], [10.324, 4.42, 9.785], [3.672, 3.794, 10.314], [0.284, 4.272, 11.345], [9.876, 7.841, 5.712], [8.093, 5.905, 5.549], [4.33, 9.298, 11.252], [2.8, 4.302, 5.478], [1.184, 4.244, 7.551], [4.348, 5.914, 13.357], [6.549, 1.218, 10.95], [1.51, 6.312, 9.179], [2.082, 2.078, 9.19], [7.934, 0.739, 13.253], [4.768, 4.044, 9.155], [5.773, 5.12, 9.79], [3.598, 0.368, 7.763], [8.024, 10.09, 8.507], [1.189, 6.929, 10.645], [4.801, 6.552, 11.928], [4.524, 2.376, 6.073], [1.084, 0.961, 5.842], [5.212, 10.276, 5.757], [9.383, 9.387, 5.953], [8.722, 8.049, 10.583], [9.513, 3.767, 12.201], [3.373, 1.299, 11.279], [1.238, 4.073, 5.939], [2.177, 0.593, 8.552], [4.113, 4.438, 7.73], [9.384, 6.932, 14.23], [6.049, 7.687, 5.742], [3.049, -0.12, 15.675], [2.629, 0.649, 5.361], [8.32, 9.484, 9.962], [6.6, 1.442, 12.561], [6.734, 9.429, 7.743], [9.28, 9.691, 7.558], [1.032, 0.646, 7.429], [7.72, 3.444, 10.379], [1.45, 3.168, 11.514], [2.628, 7.539, 10.978], [10.432, 10.447, 5.26], [4.257, 4.004, 6.173], [8.315, 8.069, 12.137], [3.992, 7.293, 14.191], [2.975, 10.215, 11.206], [10.336, 7.827, 10.49], [0.467, 5.274, 8.571], [8.051, 6.963, 13.277], [5.505, 5.356, 14.374], [1.999, 9.824, 12.426], [6.55, 6.152, 6.056], [5.792, 9.318, 23.612], [8.258, 7.899, 22.269], [3.243, 9.442, 23.725], [1.964, 0.711, 18.145], [6.887, 2.528, 19.956], [0.53, 0.715, 21.721], [1.614, -0.206, 14.269], [10.766, 9.469, 23.768], [10.094, 0.895, 23.415], [6.905, 1.979, 15.649], [0.431, 7.699, 21.65], [3.294, 4.686, 13.308], [9.861, 4.232, 23.282], [4.382, 6.361, 19.161], [9.326, 2.695, 15.623], [9.24, 5.469, 16.34], [7.372, 4.129, 18.028], [0.547, 4.355, 21.65], [3.354, 6.099, 23.652], [8.282, 4.047, 22.098], [5.611, 0.837, 19.558], [0.858, 2.558, 23.561], [8.727, 5.925, 23.743], [7.014, 9.503, 22.042], [7.11, 0.808, 18.19], [4.251, 2.833, 15.349], [5.662, 4.559, 21.61], [3.1, 2.532, 18.247], [5.822, 0.843, 21.806], [5.739, 7.823, 19.527], [4.497, 7.781, 23.163], [2.187, 2.554, 22.036], [8.323, 9.689, 18.038], [3.01, 7.808, 21.749], [1.899, 9.505, 22.118], [9.656, 0.834, 17.95], [4.549, 0.595, 23.416], [0.445, 0.721, 19.551], [1.675, 6.188, 19.949], [9.919, 7.574, 23.32], [0.667, 5.984, 23.624], [6.91, 9.648, 20.058], [3.088, 4.346, 21.808], [1.704, 2.497, 19.947], [6.075, 1.285, 24.424], [5.763, 4.14, 19.549], [1.611, 9.485, 20.097], [8.945, 2.504, 24.124], [7.223, 5.873, 22.225], [0.514, 4.343, 19.605], [8.333, 0.415, 22.694], [1.188, 5.926, 16.565], [4.617, 4.482, 23.317], [8.114, 6.069, 17.997], [9.664, 9.417, 19.591], [4.726, 3.86, 17.821], [5.747, 7.779, 21.52], [3.773, 2.559, 23.486], [3.949, 6.254, 16.511], [9.747, 6.043, 19.3], [6.528, 6.126, 16.614], [5.846, 6.311, 23.599], [3.027, 0.69, 21.894], [1.981, 6.009, 22.054], [8.442, 2.409, 18.563], [5.069, 8.902, 16.407], [6.305, 3.838, 24.103], [4.515, 9.421, 19.206], [3.265, 9.755, 17.586], [2.133, 7.972, 18.022], [0.463, 7.853, 19.437], [7.134, 2.352, 23.184], [2.237, 4.412, 18.449], [2.89, 6.155, 17.967], [2.588, 3.321, 14.504], [4.479, 1.002, 17.714], [1.824, 3.076, 16.356], [6.874, 7.586, 14.232], [9.66, 2.368, 20.093], [1.068, 8.485, 15.131], [8.113, 9.967, 16.021], [5.982, 3.988, 16.016], [10.324, 0.465, 14.64], [10.472, 7.188, 15.786], [10.136, 3.616, 17.981], [5.091, 0.773, 15.409], [6.928, 3.06, 12.803], [5.354, 0.881, 13.367], [6.975, 5.955, 19.91], [5.448, 7.279, 15.476], [2.211, 1.729, 13.783], [0.848, 4.296, 14.389], [10.542, 4.009, 16.062], [9.774, 7.969, 17.383], [8.547, 0.974, 15.006], [7.72, 5.544, 12.499], [4.344, 2.472, 19.9], [7.287, 7.931, 18.231]]}, "run_times": ["melt and quench of 2 cells with the learned potential PET-MAD, 64 runs (170 atoms): 3,289 to 6,056 s each on 4 vCPUs (AMD EPYC, Intel Xeon).", "r²SCAN relaxation, 127 runs (170 atoms): 133 to 1,243 s each on 16 vCPUs (AMD EPYC, Intel Xeon).", "HSE06 single point, 4 runs (170 atoms): 658 to 1,104 s each on 16 vCPUs (AMD EPYC, Intel Xeon)."]}